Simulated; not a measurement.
{"formula": "MnHfCl6", "space_group": "R-3", "property": "magnetocrystalline anisotropy and orbital moments", "method": {"name": "r²SCAN with spin–orbit coupling, in the projected form, by second variation", "program": "dft", "known_error": "On insulators with first-row d³ or high-spin d⁵ ions in our tests, it missed the measured anisotropy by up to 0.35 meV per magnetic atom. On eight of those in the DFT code, second variation missed by up to 0.13 meV, which was half of that crystal's measured value, and gave the wrong sign for one with a tiny anisotropy. r²SCAN has no unique form for spins that can tilt. On 60 random magnets with small cells, in the DFT code but with older PAW data and coarser k-meshes, the spin–orbit part in its multicollinear form, which we trust less, differed from the projected form's by a median of 21%, and had the other sign for 6. In the projected form, second variation came within 10% of self-consistent runs for 56 of the 58 of those that had both."}, "notes": ["Spin–orbit coupling is added to the collinear state by second variation. In r²SCAN the spin moments within atomic spheres are Mn ±4.45 μB. This calculation leaves out the U, so its moments and gap differ from the ground state's. Without spin–orbit coupling, and on a rough k-mesh, the gap is about 3.3 eV.", "The anisotropy is for 0 K, and includes the dipolar energy. We haven't tested the orbital moments against measurements.", "The remaining notes are on the crystal's structure and ground state.", "In our tests on five chlorides and bromides, the gap in r²SCAN with a U was up to 1.5 eV too narrow.", "r²SCAN+U+rVV10 can choose the wrong magnetic order, or give one to a crystal that really has none."], "caution": "Some of these results are doubtful; see the notes after them.", "values": {"anisotropy_constant_MJ_per_m3": -0.068, "anisotropy_energy_meV_per_magnetic_atom": -0.081, "easy_plane_at_right_angles_to": "c", "direction_is_clear_of_the_known_error": false, "orbital_moments_μB": {"spins along c": {"Mn": 0.004}, "spins along a": {"Mn": 0.004}}}, "structure": {"cell": {"a": 6.195, "c": 17.097}, "sites": [["Mn", "3a", 0, 0, 0], ["Hf", "3b", 0, 0, 0.5], ["Cl", "18f", 0.0083, 0.3429, 0.2489]], "relaxed_in": "r²SCAN+U+rVV10 (U = 1.7 eV on Mn)", "starting_structure": "a calculated one from the Alexandria database"}, "ground_state": {"method": "r²SCAN+U+rVV10", "program": "dft", "energy_above_hull_meV_per_atom": 28, "magnetic_order": "antiferromagnetic"}, "notes_on_the_results": {"notes": ["In the calculated order, spins are parallel out to 6.19 Å, and opposed in all of the Mn–Mn pairs at 6.73 Å and in all at 9.15 Å. The real crystal's pattern can be another.", "The spins come out lying in the plane at right angles to c. Along c they cost 0.081 meV per magnetic atom more, so K = −0.068 MJ/m³. In our tests on insulators semilocal functionals have missed by as much as this K, so which direction is easiest is in some doubt.", "In meV per magnetic atom, the energy along a less that along c is made of −0.037 from spin–orbit coupling in second variation and −0.044 from the dipolar fields between the atoms (without a sample's shape). Half the change in each element's spin–orbit energy is Mn −0.021, Hf −0.015, Cl −0.001. That splits what two elements cause together equally between them, and would add up to the first part if second order were exact.", "Orbital moments are means over a site's atoms, projected on orthogonalised (Löwdin) atomic orbitals, in second variation, and positive where parallel to the atom's spin.", "The dipolar part is summed over the spin density of the run without spin–orbit coupling. It leaves out each atom's field on itself, taking an atom to be all the points that lie nearest to it. With touching spheres as the atoms, it would be −0.043 meV per magnetic atom, in place of −0.044.", "In its projected form, r²SCAN sees the spin density only along the direction that is being tested, so a tilt of the spins away from that direction has no exchange field.", "The finest k-mesh has 256 points, with a smearing of 0.05 eV. The directions are compared by their free energies at that smearing. The PAW data and the cutoff, of 528 eV, are the defaults of the DFT code.", "The remaining notes are on the crystal's structure and ground state.", "The crystal lies 28 meV per atom above another structure of this formula, one built by analogy with a form of FeHfCl₆, in space group P-31c."]}, "run_times": {"this_property": ["r²SCAN single point (16 atoms, 32 k-points, spin-polarised): 14 s on 4 vCPUs (Intel Xeon).", "NumPy and SciPy, dipolar sum over the spin density: 14 s on 4 vCPUs (Intel Xeon).", "r²SCAN single point with force-theorem magnetic anisotropy, continued from the converged state, 2 runs (16 atoms, 32 k-points, spin-polarised): 69 s and 2.1 min (256-point k-mesh for the non-self-consistent bands) on 4 vCPUs (Intel Xeon).", "Together these used 15 vCPU-minutes."]}}